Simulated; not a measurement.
{"formula": "Sb2S3", "space_group": "Pnma", "property": "a dopant's or impurity's charge states, levels and formation energy", "of": {"defect": "Ga on Sb's site", "site": ["Sb", "4c", 0.3524, 0.25, 0.9652]}, "series": ["Guests on Sb's site in Sb2S3 (Pnma)", "Ga on Sb's site in different crystals"], "results": {"r²SCAN+rVV10": {"method": {"name": "r²SCAN+rVV10 supercell at one k-point, searched from several starting structures in PBEsol, corrected for its size, and set against HSE06's band edges, with the energies of the states that are stable or nearly so from a larger supercell of 120 atoms at four k-points", "program": "VASP 6.6.1 for the supercells and the alignment of the band edges, and our DFT code for the host's permittivities, gap in HSE06 and competing phases, with our own scripts for the search, the relaxations and the size correction", "known_error": "As it's run here, against 16 measured levels of s and p elements on a site (12 in Si or Ge), this method was 0.09 eV off on average, or 7% of the gap (34% at worst), where guessing mid-gap is 31% off. That passed our mark. It gave no value for 2 more. The tests of the method as it's run here weren't blind: the calculation, and our rules for which values count, were refined after results on those cases had been seen, though nothing was fitted to them. Formation energies were checked only for 8 interstitial 3d metals in Si, and were 0.43 eV (16%) from measured ones on average, and mostly too low.", "formation_energies": "They are VASP's, all lowered by 0.02 eV, which is our DFT code's difference from it on single points at a charge of 0, each with its own elements. That is because VASP's PAW files here are lighter."}, "values": {"host_band_gap_in_HSE06_eV": 1.83, "stable_charges": [0, -2], "further_charges_may_be_stable": true, "transition_levels": [{"charges": "0/-2", "above_valence_band_eV": 1.53, "below_conduction_band_eV": 0.3}], "formation_energy_with_fermi_level_at_valence_band_top_eV": {"0": 0.78, "-1": 2.48, "-2": 3.84}, "formation_energy_with_fermi_level_in_mid_gap_eV": 0.78, "growth_for_these_energies": {"favours_the_defect": "most", "chemical_potentials_from_elements_at_0_K_eV": {"Ga": -1.25, "Sb": 0.0}, "in_equilibrium_with": ["solid Ga₂S₃ from the Materials Project"]}, "capture_of_a_carrier": {"check_of_the_relaxation_energy": {"method": "r²SCAN+rVV10 in VASP, on its own structures, corrected for each cell's size", "in_the_first_supercell_at_one_k_point_eV": 0.69, "in_120_atoms_with_four_k_points_eV": 0.72}, "charge_before": -2, "captures": "hole", "zero_phonon_line_eV": 1.35, "relaxation_energy_eV": 0.69, "mean_phonon_energy_meV": 17, "huang_rhys_factor": 39.4, "classical_barrier_to_nonradiative_capture_eV": 0.16, "emission_peak_if_radiative_eV": 0.67, "emission_width_at_300_K_eV": 0.45}}, "bader_charges": {"method": "Bader's partition of r²SCAN+rVV10's density in our DFT code, on VASP's structures and spins, in units of e. They are usually much smaller than formal charges.", "by_the_cell's_charge": {"0": {"guest": 1.33, "atom_that_it_replaces": 1.29, "nearest_neighbours": [{"element": "S", "count": 5, "mean_charge": -0.86, "in_the_perfect_crystal": -0.86}]}, "−2": {"guest": 0.65, "atom_that_it_replaces": 1.29, "nearest_neighbours": [{"element": "S", "count": 7, "mean_charge": -0.88, "in_the_perfect_crystal": -0.86}]}}}, "second_code": {"method": "Our DFT code repeated the stable states in r²SCAN+rVV10 as single points on VASP's structures and spins, with its own PAW files and its own energies of the elements. It then searched each for a lower electronic state, with the spin free and the atoms held. The structures, the band edges, any change in a larger supercell and any hydrogen-like estimate are taken from the first calculation, so those aren't checked.", "levels_above_valence_band": {"(0/−2)": {"VASP_eV": 1.53, "dft_eV": 1.54, "difference_as_percent_of_the_gap": 0.5}}, "formation_energy_from_the_elements_in_mid_gap": {"VASP_eV": -0.45, "dft_eV": -0.47, "difference_as_percent": -4.0}, "search_by_charge": {"0": "It found no state more than 0.05 eV lower.", "−2": "It found no state more than 0.05 eV lower."}}}, "HSE06": {"method": {"name": "HSE06 supercell at one k-point, with the atoms relaxed from where r²SCAN+rVV10 left them after a search in PBEsol, and corrected for its size, with r²SCAN+rVV10's changes of energy in a larger supercell of 120 atoms at four k-points", "program": "Our DFT code, after the semilocal runs in VASP 6.6.1, with our own scripts for the search, the relaxations and the size correction", "known_error": "As it's run here, against 18 measured levels of s and p elements on a site (13 in Si or Ge), this method was 0.08 eV off on average, or 9% of the gap (36% at worst), and mostly too high, where guessing mid-gap is 32% off. That passed our mark. The tests of the method as it's run here weren't blind: the calculation, and our rules for which values count, were refined after results on those cases had been seen, though nothing was fitted to them."}, "values": {"host_band_gap_eV": 1.84, "stable_charges": [0, -2], "further_charges_may_be_stable": true, "transition_levels": [{"charges": "0/-2", "above_valence_band_eV": 1.55, "below_conduction_band_eV": 0.29}]}}, "DD-RSH-CAM": {"method": {"name": "DD-RSH-CAM supercell at one k-point, with the atoms relaxed from where r²SCAN+rVV10 left them after a search in PBEsol, and corrected for its size, with r²SCAN+rVV10's changes of energy in a larger supercell of 120 atoms at four k-points", "program": "Our DFT code, after the semilocal runs in VASP 6.6.1, with our own scripts for the search, the relaxations and the size correction", "known_error": "As it's run here, against 16 measured levels of s and p elements on a site (13 in Si or Ge), this method was 0.10 eV off on average, or 10% of the gap (42% at worst), and mostly too high, where guessing mid-gap is 31% off. That passed our mark. It gave no value for 2 more. The tests of the method as it's run here weren't blind: the calculation, and our rules for which values count, were refined after results on those cases had been seen, though nothing was fitted to them."}, "values": {"host_band_gap_eV": 1.81, "stable_charges": [0, -2], "further_charges_may_be_stable": true, "transition_levels": [{"charges": "0/-2", "above_valence_band_eV": 1.58, "below_conduction_band_eV": 0.24}]}}}, "agreement": "The functionals r²SCAN+rVV10, HSE06 and DD-RSH-CAM agree that this defect can turn negative (an acceptor level), and that it is stable at a charge of 0 and −2. A level counts here however deep it is, and needn't dope the crystal. Further charges may be stable in each. The one level that can be compared is (0/−2): r²SCAN+rVV10, HSE06 and DD-RSH-CAM put it 84%, 84% and 87% of the way up their gaps, and differ by 3% of the gap. These results aren't independent: the hybrids start from r²SCAN+rVV10's structures and spins, or from each other's, and try no other charge, and r²SCAN+rVV10 takes HSE06's band edges.", "formation_energy_from_the_elements_in_mid_gap": {"about": "The guest comes from its element at 0 K, and any atom that it replaces returns to its own, so no compound limits their chemical potentials. The Fermi level is in the middle of HSE06's gap, and each method has its own lowest charge there. The elements have r²SCAN's structures and magnetic orders in each method, but for weak moments and moves worth under 0.05 eV, and any change that r²SCAN found in a larger supercell is added in each. Unless it's noted otherwise, the r²SCAN and rev-vdW-DF2 values are VASP's, shifted by our DFT code's difference from it on single points in r²SCAN. The HSE06 value comes from the same code and supercells as its levels, with no dispersion forces. The rev-vdW-DF2 value comes from single points in VASP on r²SCAN's structures and spins, at each charge within 0.5 eV of the lowest in r²SCAN. HSE06's and rev-vdW-DF2's formation energies haven't been checked against measurements.", "r²SCAN+rVV10": {"program": "VASP, shifted towards our DFT code", "charge": 0, "energy_eV": -0.47}, "HSE06": {"program": "our DFT code", "charge": 0, "energy_eV": -0.6, "by_charge_with_fermi_level_at_valence_band_top_eV": {"0": -0.6, "−2": 2.49}}, "rev-vdW-DF2": {"program": "VASP, shifted towards our DFT code", "charge": 0, "energy_eV": -0.27}, "agreement": {"on_the_sign": "they agree", "spread_eV": 0.33, "spread_as_percent_of_the_mean_size": 74}}, "explaining_quantities": {"about": "These are for the first supercell, and the charges that came out stable, except those whose energy is only an estimate. Each functional relaxes from the last one's structure, and stops once it's predicted to gain under 8 meV more (16 in r²SCAN, after its first step), so distances may be a few hundredths of an Å off its own minimum, or still the last one's. One k-point can split bonds that should be equal, by as much as 6% for a soft centre in a narrow gap, and so a splitting of that size doesn't show a real distortion. A guest's move off its site may be false too. Orbitals are Kohn–Sham ones at the supercell's one k-point, which misses the band edges, and count from that functional's own valence-band top with no correction for the cell's charge, so they aren't transition levels. The nearest atoms needn't all be bonded.", "host_band_edges_on_r²SCAN+rVV10's_structure_with_the_mean_potentials_aligned": {"r²SCAN+rVV10": {"valence_band_top_eV": 0.0, "conduction_band_bottom_eV": 1.45}, "HSE06": {"valence_band_top_eV": -0.23, "conduction_band_bottom_eV": 1.6}}, "host_static_permittivity_in_r²SCAN_principal_values": [11.1, 76.5, 126.2], "r²SCAN+rVV10": {"moments_and_shares": "within VASP's atomic spheres", "nearest_atoms_of_the_replaced_atom_Å": {"S": [2.47, 2.68, 2.68, 2.84, 2.84]}, "by_charge": {"0": {"nearest_atoms_Å": {"S": [2.26, 2.43, 2.43, 2.52, 2.53]}, "guest_off_its_site_Å": 0.64, "largest_move_of_a_host_atom_Å": 0.44, "the_cell's_moment_μB": 0, "highest_filled_orbital": {"eV": -0.17, "percent_on_the_guest": 0}, "lowest_empty_orbital": {"eV": 1.68, "percent_on_the_guest": 10}}, "-2": {"nearest_atoms_Å": {"S": [2.68, 2.81, 2.81, 2.9, 2.93, 3.18, 3.19]}, "guest_off_its_site_Å": 0.29, "largest_move_of_a_host_atom_Å": 0.21, "the_cell's_moment_μB": 0, "highest_filled_orbital": {"eV": 0.6, "percent_on_the_guest": 39}, "lowest_empty_orbital": {"eV": 1.78, "percent_on_the_guest": 0}}}}, "HSE06": {"moments_and_shares": "Hirshfeld's and Voronoi's, in our DFT code", "nearest_atoms_of_the_replaced_atom_Å": {"S": [2.44, 2.67, 2.67, 2.82, 2.83]}, "by_charge": {"0": {"nearest_atoms_Å": {"S": [2.26, 2.42, 2.42, 2.51, 2.52]}, "guest_off_its_site_Å": 0.66, "largest_move_of_a_host_atom_Å": 0.47, "the_cell's_moment_μB": 0, "highest_filled_orbital": {"eV": -0.22, "percent_on_the_guest": 0}, "lowest_empty_orbital": {"eV": 2.12, "percent_on_the_guest": 4}}, "-2": {"nearest_atoms_Å": {"S": [2.69, 2.84, 2.84, 2.9, 2.92, 3.2, 3.21]}, "guest_off_its_site_Å": 0.32, "largest_move_of_a_host_atom_Å": 0.22, "the_cell's_moment_μB": 0, "highest_filled_orbital": {"eV": 0.55, "percent_on_the_guest": 32}, "lowest_empty_orbital": {"eV": 2.18, "percent_on_the_guest": 0}}}}, "DD-RSH-CAM": {"moments_and_shares": "Hirshfeld's and Voronoi's, in our DFT code", "nearest_atoms_of_the_replaced_atom_Å": {"S": [2.44, 2.67, 2.67, 2.82, 2.83]}, "by_charge": {"0": {"nearest_atoms_Å": {"S": [2.27, 2.43, 2.43, 2.52, 2.52]}, "guest_off_its_site_Å": 0.65, "largest_move_of_a_host_atom_Å": 0.47, "the_cell's_moment_μB": 0, "highest_filled_orbital": {"eV": -0.23, "percent_on_the_guest": 0}, "lowest_empty_orbital": {"eV": 2.1, "percent_on_the_guest": 4}}, "-2": {"nearest_atoms_Å": {"S": [2.69, 2.83, 2.83, 2.89, 2.92, 3.18, 3.19]}, "guest_off_its_site_Å": 0.32, "largest_move_of_a_host_atom_Å": 0.21, "the_cell's_moment_μB": 0, "highest_filled_orbital": {"eV": 0.62, "percent_on_the_guest": 33}, "lowest_empty_orbital": {"eV": 2.16, "percent_on_the_guest": 0}}}}}, "structure": {"host": {"relaxed_in": "r²SCAN+rVV10", "relaxed_by": "our DFT code", "cell": {"a": 11.467, "b": 3.841, "c": 11.223}, "sites": [["Sb", "4c", 0.029, 0.25, 0.1735], ["Sb", "4c", 0.3524, 0.25, 0.9652], ["S", "4c", 0.0497, 0.25, 0.6223], ["S", "4c", 0.2047, 0.25, 0.3092], ["S", "4c", 0.3759, 0.25, 0.561]], "starting_structure": "a calculated one from the Materials Project"}, "defect_in_r²SCAN+rVV10": {"supercell_vectors_Å": [[0.0, 0.0, -11.223], [0.0, -11.467, 0.0], [-11.522, 0.0, 0.0]], "the_16_nearest_atoms_from_the_guest_by_charge_Å": {"0": [["S", 0.0, 2.07, -0.91], ["S", -1.72, -1.11, -1.29], ["S", 1.71, -1.11, -1.31], ["S", 1.7, 0.49, 1.8], ["S", -1.7, 0.5, 1.81], ["Sb", -1.9, 2.86, 0.98], ["Sb", 1.91, 2.86, 0.98], ["Sb", 1.9, 0.83, -2.99], ["Sb", -1.93, 0.82, -2.99], ["Sb", 3.74, -0.57, 0.31], ["Sb", -3.74, -0.57, 0.33], ["S", 1.88, -3.14, 1.38], ["S", -1.97, -3.16, 1.39], ["S", -0.02, -0.26, -4.25], ["S", 3.86, 1.69, -0.7], ["S", -3.86, 1.69, -0.69]], "-2": [["S", 0.0, 2.44, -1.11], ["S", 1.98, -0.53, -1.93], ["S", -1.98, -0.51, -1.93], ["S", -1.97, 1.37, 1.63], ["S", 1.98, 1.38, 1.65], ["S", 1.92, -2.36, 0.92], ["S", -1.95, -2.35, 0.92], ["Sb", -3.79, 0.21, -0.24], ["Sb", 3.79, 0.21, -0.25], ["S", -0.01, -1.47, 3.69], ["Sb", 1.84, 3.5, 0.44], ["Sb", -1.85, 3.51, 0.45], ["Sb", -0.01, -3.47, 2.13], ["Sb", 1.9, 1.46, -3.38], ["Sb", -1.93, 1.47, -3.39], ["Sb", 0.01, 2.3, 3.8]]}}}, "notes": {"on all the methods": ["Charges from 0 to −2 were calculated, in a supercell of 60 atoms whose images lie 11.2 Å apart. There, at one mean-value k-point, away from Γ, VASP relaxed 50 defect structures with PBEsol, and then, with r²SCAN+rVV10, the best at each charge that the defect held. A relaxation stops, often at its first step in the second functional, once it is predicted to gain under 4 meV more in the first or 8 meV in the second (16 after its first step), and that gain is counted. One that runs out of steps may have up to 50 meV left. The size correction (after Kumagai and Oba) uses a static permittivity of 11 to 126 by axis. Of the structures in PBEsol, 20 began from random distortions on the reported site, at charges of 0, −1 and −2, and one of these came to no usable end. Where PBEsol left other forms near the best there, the lowest few were relaxed in r²SCAN+rVV10 too. Last, four in PBEsol began from the best structure of a nearby charge. That stage found no clearly lower state that is counted. Since the first supercell's size can decide between close structures, three more of them, at a charge of 0, were relaxed in r²SCAN+rVV10 in a larger one too. No clearly lower state came of that. Each of two sites of Sb had its own search through the charges. The numbers here are for the site Sb2, on which the defect costs least in r²SCAN+rVV10, to within 0.05 eV, at a charge of 0.", "No run was made at a positive charge, since the search stops where PBEsol shows no level of the defect's own for more holes, so such a state isn't ruled out. That near the conduction-band bottom, and at so high a charge, (0/−2) may not lie in the gap at all, given the error of the correction for the cell's size. No sure result came of the search for a distortion that traps a hole at a charge of −2, so a lower state at a charge of −1 may have been missed.", "The levels on the other site are only for information, and are from r²SCAN+rVV10's energies in the first supercell, counted from HSE06's valence-band top. On Sb1 it costs 0.06 eV more in mid-gap, and has (0/−2) at 1.46 eV.", "Only the nearest neighbours are listed, so longer bonds may be left out.", "An element's sites are numbered in the order in which the structure lists them.", "Every value leaves out spin–orbit coupling, which in r²SCAN+rVV10 narrows the host's gap by 0.06 eV (4%).", "The host was relaxed with its symmetry kept. On a coarser k-mesh that both codes took, VASP's gap with the supercell's PAW files differs from our DFT code's in HSE06 by −0.042 eV (−2.3%), and in DD-RSH-CAM by −0.082 eV (−4.5%). The conduction-band bottom is set by our DFT code's gap, so depths below it from VASP's cells would change by as much against VASP's own.", "DD-RSH-CAM's share of exact exchange comes from the electronic permittivity in r²SCAN, and wasn't made self-consistent. Fitted to the screening in the random-phase approximation on r²SCAN's bands, its inverse range is 1.24 Å⁻¹.", "The search can still miss a lower structure. In 91 settled defects of a random sample, twelve further random starting structures at each charge that they held lowered the least energy at some Fermi level by over 0.1 eV in 11, in r²SCAN's first supercell. The median of those falls was 0.4 eV (17% of the gap), and the largest 1.9 eV. Counting unstable charges too, 27 of 424 states fell by over 0.1 eV. This record's values include no such further random structures.", "To scale any error here, 0.1 eV is 5.5% of this crystal's gap in HSE06. The tests and other runs of ours that the methods' notes cite mostly used earlier builds of the programs."], "on r²SCAN+rVV10": ["Aligned by the mean electrostatic potential, HSE06's valence-band top lies 0.23 eV below r²SCAN+rVV10's, and its conduction-band bottom 0.15 eV above r²SCAN+rVV10's, whose gap is 1.45 eV with the supercell's settings. Unless it is said below, a deep level stays put while those edges move, so its depth changes by that edge's shift.", "With r²SCAN+rVV10, VASP also relaxed the states that are stable or nearly so in a larger supercell, of 120 atoms whose images lie 16.0 Å apart, and corrected them likewise. That changed their energies by −0.03 eV at 0, 0.00 eV at −1 and +0.03 eV at −2. In that cell they and the perfect crystal were last relaxed with four k-points in place of one, which by itself changed their energies by up to 0.01 eV. The results include those changes, while the structures and the relaxation that follows a capture are the first cell's. Any other charge takes the change of the nearest one that was repeated. Counting from the valence-band top, the first cell alone gave (0/−2) at 1.50 eV.", "The level (0/−2) takes more than one electron at once (negative U), and there the charge −1 lies 0.18 eV higher.", "At a charge of −2, it has 7 S at 2.68 to 3.19 Å, where Sb had 5 S at 2.47 to 2.84 Å, and lies 0.3 Å off the site. At a charge of 0, it has 5 S at 2.26 to 2.53 Å, where Sb had 5 S at 2.47 to 2.84 Å, and lies 0.6 Å off the site.", "At a charge of −2 the defect can capture a hole from the valence-band top, which frees 1.35 eV. The atoms then move, by 6.5 amu^½ Å in mass-weighted distance, and give 0.69 eV to phonons, so the emission peaks at 0.67 eV. Of that relaxation, 0.12 eV is the correction for the cell's size, mostly for the ions' polarisation beyond it. The motion and its forces are only those within the cell. By the forces that set off that motion, the phonons' mean energy is 17 meV, and so the Huang–Rhys factor is 39. That makes the band 0.26 eV wide at half its height in the cold, and 0.45 eV at 300 K. The two states' parabolas cross 0.16 eV up, which is the classical barrier to capture without light. Any error in HSE06's gap passes into these energies. This capture is at the level (−1/−2), 1.35 eV above the valence-band top and 0.47 eV below the conduction-band bottom. That isn't among the levels above, since the state at a charge of −1 misses being stable by 0.18 eV where it comes nearest. In that state, with one unpaired electron and 47% of the atoms' spin on one Ga, it has 5 S at 2.38 to 2.72 Å, where Sb had 5 S at 2.47 to 2.84 Å, and lies 0.3 Å off the site. Stiff modes rule the phonons' mean energy, so the Huang–Rhys factor is a lower bound. In our tests of an earlier version of this method in GaN, emission peaks were 0.15 to 0.9 eV too low, or 4 to 26% of its gap.", "These further numbers aren't settled. At a charge of −1 the search for a trapped hole found one that is bound by 1.14 eV, but its level reached the gap's other edge, where this method can't follow it. The distortion that traps the hole costs 0.37 eV, so that its light would peak at 0.31 eV.", "The chemical potentials rest on energies at 0 K in r²SCAN+rVV10, by our DFT code, of the elements, the host and any competing phases, each relaxed within its symmetry and searched for lower magnetic states in small cells. Those phases were picked from lists of known and predicted crystals by earlier calculations and learned potentials' estimates, so one may have been missed. Unmeasured cells that seem to be only the host with a little of the guest weren't counted.", "The formation energy depends only on the difference between the two chemical potentials, and other pairs may give the same."], "on HSE06": ["Our DFT code then relaxed the perfect cell and four of the defect's structures in HSE06, on the same lattice but without dispersion forces. The perfect cell's atoms moved by up to 0.03 Å, which gained 0.14 eV, and the defect's structures were given the same moves beforehand. The valence-band top and the gap of 1.84 eV are HSE06's by our DFT code for the crystal's own cell, whose atoms were relaxed likewise, but on a k-mesh and with its symmetry kept. That widened the gap by 0.01 eV.", "At each structure's end our DFT code searched for a lower electronic state, with the net spin free. The atoms were held in that search, so it can miss a state that is lower only once they have moved. For the states that count it found none more than 0.03 eV lower.", "With r²SCAN+rVV10, VASP also relaxed the states that are stable or nearly so in a larger supercell, of 120 atoms whose images lie 16.0 Å apart, and corrected them likewise. That changed their energies by −0.03 eV at 0, 0.00 eV at −1 and +0.03 eV at −2. In that cell they and the perfect crystal were last relaxed with four k-points in place of one, which by itself changed their energies by up to 0.01 eV. HSE06 wasn't run in that cell, and its energies at those charges are given the same changes. Any other charge takes the change of the nearest one that was repeated.", "As the Fermi level rises through the gap, the defect's charge goes from 0 to −2. (0/−2) lies 1.55 eV above the valence-band top and 0.29 eV below the conduction-band bottom. It takes more than one electron at once (negative U), and there the charge −1 lies 0.24 eV higher. No positive state was found to be stable in the gap.", "Counting from the valence-band top, the study from r²SCAN+rVV10's energies, in HSE06's gap of 1.83 eV on r²SCAN's structure, has (0/−2) at 1.53 eV.", "At a charge of −2, it has 7 S at 2.69 to 3.21 Å, where Sb had 5 S at 2.43 to 2.83 Å, and lies 0.3 Å off the site. At a charge of 0, it has 5 S at 2.26 to 2.52 Å, where Sb had 5 S at 2.43 to 2.83 Å, and lies 0.7 Å off the site.", "The defect's own relaxation in HSE06 gained 0.02 eV at 0, 0.01 eV at −1 and 0.03 eV at −2.", "The following capture's numbers are only for information, and aren't settled, since one of its two states isn't counted as stable. At a charge of −2 the defect can capture a hole from the valence-band top, which frees 1.30 eV. The atoms then move, by 6.6 amu^½ Å in mass-weighted distance, and give 0.77 eV to phonons, so the emission peaks at 0.54 eV. Of that relaxation, 0.13 eV is the correction for the cell's size, mostly for the ions' polarisation beyond it. The motion and its forces are only those within the cell. By the forces that set off that motion, the phonons' mean energy is 18 meV, and so the Huang–Rhys factor is 43. That makes the band 0.28 eV wide at half its height in the cold, and 0.48 eV at 300 K. The two states' parabolas cross 0.09 eV up, which is the classical barrier to capture without light. Any error in HSE06's gap passes into these energies. This capture is at the level (−1/−2), 1.30 eV above the valence-band top and 0.53 eV below the conduction-band bottom. That isn't among the levels above, since the state at a charge of −1 misses being stable by 0.24 eV where it comes nearest. In that state, with one unpaired electron and 39% of the atoms' spin on one Ga, it has 5 S at 2.35 to 2.73 Å, where Sb had 5 S at 2.43 to 2.83 Å, and lies 0.3 Å off the site."], "on DD-RSH-CAM": ["Our DFT code then relaxed the perfect cell and four of the defect's structures in DD-RSH-CAM, on the same lattice but without dispersion forces. The perfect cell's atoms moved by up to 0.03 Å, which gained 0.10 eV, and the defect's structures were given the same moves beforehand. The valence-band top and the gap of 1.81 eV are DD-RSH-CAM's by our DFT code for the crystal's own cell, whose atoms were relaxed likewise, but on a k-mesh and with its symmetry kept. That widened the gap by 0.01 eV. DD-RSH-CAM's share of exact exchange falls from 100% at short range to 9% at long range, which is the inverse of the crystal's electronic permittivity, and is half way between at 0.4 Å.", "At each structure's end our DFT code searched for a lower electronic state, with the net spin free. The atoms were held in that search, so it can miss a state that is lower only once they have moved. For the states that count it found none more than 0.03 eV lower.", "With r²SCAN+rVV10, VASP also relaxed the states that are stable or nearly so in a larger supercell, of 120 atoms whose images lie 16.0 Å apart, and corrected them likewise. That changed their energies by −0.03 eV at 0, 0.00 eV at −1 and +0.03 eV at −2. In that cell they and the perfect crystal were last relaxed with four k-points in place of one, which by itself changed their energies by up to 0.01 eV. DD-RSH-CAM wasn't run in that cell, and its energies at those charges are given the same changes. Any other charge takes the change of the nearest one that was repeated.", "As the Fermi level rises through the gap, the defect's charge goes from 0 to −2. (0/−2) lies 1.58 eV above the valence-band top and 0.24 eV below the conduction-band bottom. It takes more than one electron at once (negative U), and there the charge −1 lies 0.23 eV higher. No positive state was found to be stable in the gap.", "Counting from the valence-band top, the study from r²SCAN+rVV10's energies, in HSE06's gap of 1.8 eV, has (0/−2) at 1.53 eV. That puts (0/−2) 0.30 eV below HSE06's conduction-band bottom.", "At a charge of −2, it has 7 S at 2.69 to 3.19 Å, where Sb had 5 S at 2.44 to 2.83 Å, and lies 0.3 Å off the site. At a charge of 0, it has 5 S at 2.27 to 2.52 Å, where Sb had 5 S at 2.44 to 2.83 Å, and lies 0.6 Å off the site.", "The defect's own relaxation in DD-RSH-CAM gained 0.02 eV at 0, 0.01 eV at −1 and 0.02 eV at −2.", "The following capture's numbers are only for information, and aren't settled, since one of its two states isn't counted as stable. At a charge of −2 the defect can capture a hole from the valence-band top, which frees 1.35 eV. The atoms then move, by 6.5 amu^½ Å in mass-weighted distance, and give 0.72 eV to phonons, so the emission peaks at 0.63 eV. Of that relaxation, 0.13 eV is the correction for the cell's size, mostly for the ions' polarisation beyond it. The motion and its forces are only those within the cell. By the forces that set off that motion, the phonons' mean energy is 18 meV, and so the Huang–Rhys factor is 41. That makes the band 0.27 eV wide at half its height in the cold, and 0.46 eV at 300 K. The two states' parabolas cross 0.14 eV up, which is the classical barrier to capture without light. Any error in DD-RSH-CAM's gap passes into these energies. This capture is at the level (−1/−2), 1.35 eV above the valence-band top and 0.46 eV below the conduction-band bottom. That isn't among the levels above, since the state at a charge of −1 misses being stable by 0.23 eV where it comes nearest. In that state, with one unpaired electron and 37% of the atoms' spin on one Ga, it has 5 S at 2.36 to 2.72 Å, where Sb had 5 S at 2.44 to 2.83 Å, and lies 0.3 Å off the site."]}, "run_times": ["HSE06 single point, with a search for lower states, in our DFT code, 2 runs (60 atoms): 141 to 224 s each on 8 vCPUs (AMD EPYC, Intel Xeon).", "HSE06 relaxation, with a search for lower states, in our DFT code, 5 runs (60 atoms): 317 to 1,019 s each on 8 vCPUs (AMD EPYC, Intel Xeon).", "HSE06 band edges of the host in our DFT code, 2 runs (20 atoms): 21 to 49 s each on 16 vCPUs (AMD EPYC, Intel Xeon).", "HSE06 relaxation of the host's own cell in our DFT code (20 atoms): 162 s on 8 vCPUs (Intel Xeon).", "DD-RSH-CAM single point, with a search for lower states, in our DFT code, 2 runs (60 atoms): 535 to 539 s each on 8 vCPUs (Intel Xeon).", "DD-RSH-CAM relaxation, with a search for lower states, in our DFT code, 5 runs (60 atoms): 228 to 549 s each on 8 vCPUs (AMD EPYC, Intel Xeon).", "DD-RSH-CAM band edges of the host in our DFT code, 2 runs (20 atoms): 25 to 55 s each on 16 vCPUs (AMD EPYC, Intel Xeon).", "DD-RSH-CAM relaxation of the host's own cell in our DFT code (20 atoms): 129 s on 8 vCPUs (AMD EPYC).", "HSE06 single point of a reference in our DFT code, 2 runs (2 to 4 atoms): 18 to 23 s each on 8 vCPUs (AMD EPYC).", "r²SCAN+rVV10 single point, with a search for lower states, in our DFT code, 3 runs (60 atoms): 50 to 116 s each on 8 vCPUs (AMD EPYC, Intel Xeon).", "r²SCAN+rVV10 single point of a reference in our DFT code, 2 runs (2 to 4 atoms): 5 to 6 s each on 8 vCPUs (AMD EPYC, Intel Xeon)."]}